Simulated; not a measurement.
{"formula": "In3AsSe3", "space_group": "Cm", "property": "surface energy and band edges", "of": {"face": "(0 0 1)", "terminations": ["Se, with In at 0.63 Å beneath it as cut", "Se, with In at 1.40 Å beneath it as cut"]}, "method": {"name": "r²SCAN+rVV10 on a slab", "program": "dft"}, "notes": ["The cut breaks 3.5 In–Se (2.66 Å) bonds per nm², for the two new faces together.", "The slab's two sides differ, so its energy and stress are their means, and any pair of numbers is in the order of the terminations.", "The slab is bare and stoichiometric. A learned potential (PET-OMat) chose its cut."], "caution": "Some of these results are doubtful; see the notes after them.", "structure": {"cell": {"a": 13.842, "b": 4.151, "c": 7.222, "beta": 100.05}, "sites": [["In", "2a", 0, 0, 0], ["In", "2a", 0.2285, 0, 0.7639], ["In", "2a", 0.488, 0, 0.4961], ["As", "2a", 0.4215, 0, 0.8107], ["Se", "2a", 0.1847, 0, 0.0887], ["Se", "2a", 0.6791, 0, 0.5337], ["Se", "2a", 0.9121, 0, 0.2988]], "relaxed_in": "r²SCAN+rVV10", "starting_structure": "a calculated one from the Materials Project", "slab": {"atoms": 21, "thickness_A": 21.3, "surface_cell": {"a": 4.15, "b": 7.23, "gamma": 106.7}}}, "values": {"mean_surface_energy_J_per_m2": null, "ionisation_energy_eV": null, "electron_affinity_eV": null}, "ground_state": {"method": "r²SCAN+rVV10", "program": "dft", "energy_above_hull_meV_per_atom": 18, "magnetic_order": "none"}, "notes_on_the_results": {"notes": ["As cut, the slab seems to have an electric field inside, from a polar cut or from charge that passes between its sides, and it wasn't relaxed. Another termination of this face needn't have one. Such a field tilts a slab's levels, and makes its energy depend on its thickness. So its figures are unreliable, and none is given as a value.", "The remaining notes are on the crystal's structure and ground state.", "In r²SCAN+rVV10, a gap as narrow as this crystal's is often half the real one, or less."], "on_the_method": {"known_error": "None applies, since it gives no value."}}, "run_times": {"this_property": ["The learned potential PET-OMat, first guess at the structure, which DFT may not use (7 atoms): 7 s on 4 vCPUs (AMD EPYC).", "The learned potential PET-OMat, screening and relaxations of candidate slabs, 3 runs (at most 128 atoms): from 34 s (1 face) to 3.7 min (15 faces) on 16 vCPUs (Intel Xeon), summing to 5.4 min.", "r²SCAN+rVV10 relaxation in a fixed cell, 6 runs (cell with vacuum): from 47 s (21 atoms, 18 k-points, 5 steps) to 2.5 min (56 atoms, 8 k-points, 7 steps) on 16 vCPUs (AMD EPYC), summing to 7.4 min.", "r²SCAN+rVV10 single point, 17 runs: from 12 s (7 atoms, 204 k-points) to 5.0 min (42 atoms, 56 k-points, cell with vacuum) on 16 vCPUs (AMD EPYC), summing to 21 min.", "r²SCAN+rVV10 single point, 2 runs (7 atoms): 24 s (140 k-points) and 35 s (196 k-points) on 4 vCPUs (AMD EPYC).", "r²SCAN+rVV10 single point with band energies, 2 runs (cell with vacuum): 2.8 min (56 atoms, 12 k-points, bands at 17 k-points) and 3.1 min (28 atoms, 84 k-points, bands at 24 k-points) on 16 vCPUs (AMD EPYC).", "r²SCAN+rVV10 single point with band energies, 2 runs (7 atoms, bands at 1 k-point): 15 s (80 k-points) and 15 s (96 k-points) on 4 vCPUs (AMD EPYC).", "HSE06 single point with band energies (7 atoms, 80 k-points, bands at 1 k-point): 43 s on 16 vCPUs (Intel Xeon).", "HSE06 single point (21 atoms, 15 k-points, cell with vacuum): 18 min on 16 vCPUs (AMD EPYC).", "Together these used 16 vCPU-hours.", "These runs were for 4 cuts of its faces together."]}}